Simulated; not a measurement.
{"molecule": "1,4-C6H4(NH2)2", "what": "How 1,4-diaminobenzene ionises, takes up an electron and breaks into ions, in the gas", "formula": "C6H8N2", "smiles": "Nc1ccc(N)cc1", "about": "Each species is calculated as one molecule in vacuum, in its lowest form found. Molecules are chosen to fill series, and some have never been made.", "series": ["The ions of the anilines 4-XC6H4NH2, in the gas", "Ions by the loss of H from the anilines 4-XC6H4NH2, in the gas", "Ions by the loss of NH2 from the anilines 4-XC6H4NH2, in the gas", "Ions by the loss of all but C6H6N (SMILES Nc1cc[c]cc1) from the anilines 4-XC6H4NH2, in the gas"], "method": {"program": "PySCF 2.15.1, with density fitting. Our own code converges most of its orbitals, by direct minimisation, moves the atoms, and does some of its sums in a faster order.", "structures": "Relaxed in ωB97X-D3(BJ) and def2-TZVP (def2-SVP on C and H past 12 atoms), with core potentials beyond Kr, and with diffuse s and p functions for an anion. Differences of its forces gave the harmonic vibrations. Hirshfeld's charges and spins rest on spherical, spin-restricted Hartree–Fock atoms in their ground configurations, with fractional fillings.", "search": "A neutral's shapes, conformers and spins were searched with the learned potential OrbMol-v2, and then with DFT. Each ion was relaxed in its likely spins, first in def2-SVP, from the neutral's structure, from forms that the potential proposed and, with up to 8 atoms, from stretched and bent ones. It's the lowest form that any start reached, even if its bonds changed. Other isomers weren't searched for, and may lie lower.", "energies": "Differences of single points on those structures, with all electrons and scalar relativity (X2C), in x2c-TZVPPall with diffuse s, p and d functions (on H, x2c-TZVPall with a diffuse s). Each electronic state is the lowest found in ωB97X-D3(BJ), and the other methods start from it. Open shells are unrestricted, and so is a singlet where that was found to lower it. The main method is ωB97M-V, whose VV10 term is added after convergence, and B2GP-PLYP is a double hybrid. Each species has the spin that is lowest in ωB97M-V, unless all three other functionals put another lower. PBE0, and r²SCAN more so, tend to spread a hole or an extra electron too widely, which makes such ions too stable. An anion counts only if it holds its electron, in ωB97M-V and at its own structure, since the energy of one that doesn't depends on the basis.", "CCSD(T)": "On BHandHLYP's determinant of the same state, in x2c-QZVPPall with diffuse s to f functions (on H, x2c-TZVPPall with diffuse s and p). The empty orbitals are cut to the natural ones with fillings over about 10⁻⁴, and MP2 adds the rest. The valence is correlated, with the outer core of groups 1 to 12 and the filled d shell of groups 13 and 14. It isn't extrapolated to a complete basis.", "shared_terms": "Every method's value includes the same spin–orbit shift, from two-component X2C with Boettger's screening, in a split-valence basis, with 30% exact and 70% non-collinear Slater exchange, whose spin part is scaled where a transition metal's spin would otherwise change. In tests that scaling itself lowered a state by up to 0.14 eV (2% of an ionisation energy), and which states had it isn't recorded. The shift can also miss much of a degenerate level's lowering, which matters most in small radicals of heavy metals. Adiabatic values and thresholds are for 0 K, with the same unscaled zero-point energies. Vertical ones have none. An affinity is positive where the anion lies below the neutral.", "neutrals_whose_search_was_refined_in_PBE0-D3(BJ)_in_dft": ["NH2"]}, "checks_against_measurements": ["On 58 measured vertical ionisation energies of main-group molecules (all closed-shell, and mostly halides, hydrides and organics), ωB97M-V is off by a mean of 0.14 eV (1.3%), which passes the limit of 3% that was set beforehand, as do its trends. Its mean signed error is -0.7%, and its largest is 0.64 eV. Its differences between related molecules are 8% off, and 123 of the 123 that are clearly not zero have the right sign. The other methods' mean errors are PBE0-D3(BJ) 2.6% on 58, r²SCAN-D4 3.9% on 58, B2GP-PLYP-D3(BJ) 1.5% on 58, CCSD(T) 0.8% on 57.", "On 34 measured adiabatic ionisation energies of main-group molecules (mostly small hydrides, halides and alkyls, and none of Ga, In, Sn or Zn), ωB97M-V is off by a mean of 0.16 eV (1.6%), which passes the limit of 3% that was set beforehand, as do its trends. Its mean signed error is -1.5%, and its largest is 0.49 eV. Its differences between related molecules are 6% off, and 62 of the 63 that are clearly not zero have the right sign. The other methods' mean errors are PBE0-D3(BJ) 2.0% on 52, r²SCAN-D4 2.6% on 52, B2GP-PLYP-D3(BJ) 1.4% on 52, CCSD(T) 0.7% on 52. Cases that ωB97M-V was probably fitted to don't count for it.", "On 16 measured thresholds of dissociative ionisation (of halomethanes, three hydrides and three carbonyls), ωB97M-V is off by a mean of 0.25 eV (2.1%), which passes the limit of 3% that was set beforehand, as do its trends. Its mean signed error is -2.1%, and its largest is 0.86 eV. Its differences between related molecules are 8% off, and 20 of the 21 that are clearly not zero have the right sign. The other methods' mean errors are PBE0-D3(BJ) 0.8% on 16, r²SCAN-D4 2.1% on 16, B2GP-PLYP-D3(BJ) 4.0% on 16, CCSD(T) 1.0% on 14.", "Vertical affinities and the other thresholds have no check of their own."], "check_of_the_search": "120 of these molecules, of up to 25 atoms, were drawn at random and calculated again from other starts, with twice the search. Of 63 main-group ones, 59 kept their ionisation energies and adiabatic affinity within 0.05 eV (about 0.5% of an ionisation energy), and in 1 a value changed by over 0.2 eV or only one search found the ion. Of 57 with a transition metal, 54 kept their ionisation energies and adiabatic affinity within 0.05 eV (about 0.5% of an ionisation energy), and in none a value changed by over 0.2 eV or only one search found the ion.", "check_in_a_second_code": "Psi4 1.11 repeated ωB97M-V's single points for 56 small molecules drawn at random, from its own first guess and with no search for the electronic state. Of 99 adiabatic ionisation energies and affinities, 88 agree within 0.02 eV (about 0.2% of an ionisation energy, or 1% of an affinity), and 9 differ by over 0.1 eV. In 8 of those Psi4's total energies are the higher, as they would be if it stopped in a higher state. The median difference is 0.3 meV. ", "doubts": ["Some of these results are doubtful; see the notes after them."], "ionisation": {"vertical_ionisation_energy": {"eV": {"ωB97M-V": 7.13, "PBE0-D3(BJ)": 7.01, "r²SCAN-D4": 6.89, "B2GP-PLYP-D3(BJ)": 7.13, "CCSD(T)": 7.26}, "agreement": "They agree on its sign, and span 0.37 eV (5% of ωB97M-V's).", "of_which_eV": {"spin–orbit": 0.0}}, "adiabatic_ionisation_energy": {"eV": {"ωB97M-V": 6.59, "PBE0-D3(BJ)": 6.48, "r²SCAN-D4": 6.43, "B2GP-PLYP-D3(BJ)": 6.62, "CCSD(T)": 6.77}, "agreement": "They agree on its sign, and span 0.34 eV (5% of ωB97M-V's).", "of_which_eV": {"zero-point": 0.05, "spin–orbit": 0.0}}, "the_ion's_relaxation_from_the_neutral's_structure_in_ωB97M-V_eV": -0.59, "the_orbital_that_is_emptied_in_ωB97M-V": {"percent_on": {"C 2p": 61, "N 2p": 35}, "rms_radius_Å": 2.3, "without_that_electron_it_is_a": "doublet"}}, "attachment": {"notes": ["At the neutral's structure, 1,4-C6H4(NH2)2⁻ isn't bound in these calculations, so no vertical affinity is given.", "No form of 1,4-C6H4(NH2)2⁻ was found that holds its electron and lies less than 1 eV above 1,4-C6H4(NH2)2, in ωB97X-D3(BJ) and without zero-point energy."]}, "breaking": {"a_threshold_is": "The least energy that an electron has to bring, for two parts at rest in their lowest forms. An ion can appear later than that, since no barrier or rate of breaking is calculated, and attachment happens only at the molecule's resonances, which aren't calculated either. A negative threshold means that the step gives out energy. To break a bond into neutrals or an ion pair, an electron usually has to excite the molecule first, which can take several eV more than the energy given. Only the breaks that are listed were calculated, and another, such as one within a ligand or the loss of H2 or HX, may need less.", "breaks": [{"parts": [{"species": "C6H7N2 (SMILES [NH]c1ccc(N)cc1)", "spins": {"C6H7N2 (SMILES [NH]c1ccc(N)cc1)": "doublet", "C6H7N2⁺ (from the SMILES [NH]c1ccc(N)cc1)": "singlet", "C6H7N2⁻ (from the SMILES [NH]c1ccc(N)cc1)": "singlet"}, "in_ωB97M-V_eV": {"adiabatic ionisation energy": 6.62, "adiabatic electron affinity": 1.16}}, {"species": "H", "name": "hydrogen atom", "spins": {"H": "doublet", "H⁺": "singlet", "H⁻": "singlet"}, "in_ωB97M-V_eV": {"adiabatic ionisation energy": 13.45, "adiabatic electron affinity": 0.76}}], "thresholds": [{"bond dissociation energy at 0 K": "1,4-C6H4(NH2)2 → C6H7N2 (SMILES [NH]c1ccc(N)cc1) + H", "eV": {"ωB97M-V": 3.65, "PBE0-D3(BJ)": 3.52, "r²SCAN-D4": 3.44, "B2GP-PLYP-D3(BJ)": 3.74, "CCSD(T)": 3.68}, "agreement": "They agree on its sign, and span 0.30 eV (8% of ωB97M-V's).", "of_which_eV": {"zero-point": -0.36, "spin–orbit": 0.0}}, {"dissociative ionisation": "e⁻ + 1,4-C6H4(NH2)2 → C6H7N2⁺ (from the SMILES [NH]c1ccc(N)cc1) + H + 2 e⁻", "eV": {"ωB97M-V": 10.27, "PBE0-D3(BJ)": 10.27, "r²SCAN-D4": 10.24, "B2GP-PLYP-D3(BJ)": 10.21, "CCSD(T)": 10.23}, "agreement": "They agree on its sign, and span 0.06 eV (1% of ωB97M-V's).", "of_which_eV": {"zero-point": -0.27, "spin–orbit": 0.0}, "dissociation_energy_of_1,4-C6H4(NH2)2⁺_into_these_in_ωB97M-V_eV": 3.69}, {"dissociative ionisation": "e⁻ + 1,4-C6H4(NH2)2 → C6H7N2 (SMILES [NH]c1ccc(N)cc1) + H⁺ + 2 e⁻", "eV": {"ωB97M-V": 17.1, "PBE0-D3(BJ)": 17.16, "r²SCAN-D4": 17.05, "B2GP-PLYP-D3(BJ)": 17.32, "CCSD(T)": 17.28}, "agreement": "They agree on its sign, and span 0.27 eV (2% of ωB97M-V's).", "of_which_eV": {"zero-point": -0.36, "spin–orbit": 0.0}, "dissociation_energy_of_1,4-C6H4(NH2)2⁺_into_these_in_ωB97M-V_eV": 10.52}, {"dissociative attachment": "e⁻ + 1,4-C6H4(NH2)2 → C6H7N2⁻ (from the SMILES [NH]c1ccc(N)cc1) + H", "eV": {"ωB97M-V": 2.49, "PBE0-D3(BJ)": 2.47, "r²SCAN-D4": 2.42, "B2GP-PLYP-D3(BJ)": 2.43, "CCSD(T)": 2.41}, "agreement": "They agree on its sign, and span 0.08 eV (3% of ωB97M-V's).", "of_which_eV": {"zero-point": -0.4, "spin–orbit": 0.0}}, {"dissociative attachment": "e⁻ + 1,4-C6H4(NH2)2 → C6H7N2 (SMILES [NH]c1ccc(N)cc1) + H⁻", "eV": {"ωB97M-V": 2.89, "PBE0-D3(BJ)": 2.94, "r²SCAN-D4": 2.77, "B2GP-PLYP-D3(BJ)": 3.23, "CCSD(T)": 2.96}, "agreement": "They agree on its sign, and span 0.46 eV (16% of ωB97M-V's).", "of_which_eV": {"zero-point": -0.36, "spin–orbit": 0.0}}, {"ion pair": "e⁻ + 1,4-C6H4(NH2)2 → C6H7N2⁺ (from the SMILES [NH]c1ccc(N)cc1) + H⁻ + e⁻", "eV": {"ωB97M-V": 9.51, "PBE0-D3(BJ)": 9.69, "r²SCAN-D4": 9.56, "B2GP-PLYP-D3(BJ)": 9.7, "CCSD(T)": 9.51}, "agreement": "They agree on its sign, and span 0.19 eV (2% of ωB97M-V's).", "of_which_eV": {"zero-point": -0.27, "spin–orbit": 0.0}}]}, {"parts": [{"species": "C6H6N (SMILES Nc1cc[c]cc1)", "spins": {"C6H6N (SMILES Nc1cc[c]cc1)": "doublet", "C6H6N⁺ (from the SMILES Nc1cc[c]cc1)": "triplet", "C6H6N⁻ (from the SMILES Nc1cc[c]cc1)": "singlet"}, "in_ωB97M-V_eV": {"adiabatic ionisation energy": 7.54, "adiabatic electron affinity": 1.03}}, {"species": "NH2", "name": "amino radical", "spins": {"NH2": "doublet", "NH2⁺": "triplet", "NH2⁻": "singlet"}, "in_ωB97M-V_eV": {"adiabatic ionisation energy": 11.11, "adiabatic electron affinity": 0.67}}], "thresholds": [{"bond dissociation energy at 0 K": "1,4-C6H4(NH2)2 → C6H6N (SMILES Nc1cc[c]cc1) + NH2", "eV": {"ωB97M-V": 4.46, "PBE0-D3(BJ)": 4.36, "r²SCAN-D4": 4.12, "B2GP-PLYP-D3(BJ)": 4.4, "CCSD(T)": 4.37}, "agreement": "They agree on its sign, and span 0.34 eV (8% of ωB97M-V's).", "of_which_eV": {"zero-point": -0.29, "spin–orbit": 0.0}}, {"dissociative ionisation": "e⁻ + 1,4-C6H4(NH2)2 → C6H6N⁺ (from the SMILES Nc1cc[c]cc1) + NH2 + 2 e⁻", "eV": {"ωB97M-V": 12.0, "PBE0-D3(BJ)": 11.87, "r²SCAN-D4": 11.59, "B2GP-PLYP-D3(BJ)": 12.04, "CCSD(T)": 12.07}, "agreement": "They agree on its sign, and span 0.48 eV (4% of ωB97M-V's).", "of_which_eV": {"zero-point": -0.27, "spin–orbit": 0.0}, "dissociation_energy_of_1,4-C6H4(NH2)2⁺_into_these_in_ωB97M-V_eV": 5.41}, {"dissociative ionisation": "e⁻ + 1,4-C6H4(NH2)2 → C6H6N (SMILES Nc1cc[c]cc1) + NH2⁺ + 2 e⁻", "eV": {"ωB97M-V": 15.56, "PBE0-D3(BJ)": 15.46, "r²SCAN-D4": 15.2, "B2GP-PLYP-D3(BJ)": 15.48, "CCSD(T)": 15.49}, "agreement": "They agree on its sign, and span 0.36 eV (2% of ωB97M-V's).", "of_which_eV": {"zero-point": -0.35, "spin–orbit": 0.0}, "dissociation_energy_of_1,4-C6H4(NH2)2⁺_into_these_in_ωB97M-V_eV": 8.98}, {"dissociative attachment": "e⁻ + 1,4-C6H4(NH2)2 → C6H6N⁻ (from the SMILES Nc1cc[c]cc1) + NH2", "eV": {"ωB97M-V": 3.43, "PBE0-D3(BJ)": 3.55, "r²SCAN-D4": 3.36, "B2GP-PLYP-D3(BJ)": 3.41, "CCSD(T)": 3.31}, "agreement": "They agree on its sign, and span 0.24 eV (7% of ωB97M-V's).", "of_which_eV": {"zero-point": -0.34, "spin–orbit": 0.0}}, {"dissociative attachment": "e⁻ + 1,4-C6H4(NH2)2 → C6H6N (SMILES Nc1cc[c]cc1) + NH2⁻", "eV": {"ωB97M-V": 3.79, "PBE0-D3(BJ)": 3.82, "r²SCAN-D4": 3.59, "B2GP-PLYP-D3(BJ)": 3.75, "CCSD(T)": 3.64}, "agreement": "They agree on its sign, and span 0.23 eV (6% of ωB97M-V's).", "of_which_eV": {"zero-point": -0.3, "spin–orbit": 0.0}}, {"ion pair": "e⁻ + 1,4-C6H4(NH2)2 → C6H6N⁺ (from the SMILES Nc1cc[c]cc1) + NH2⁻ + e⁻", "eV": {"ωB97M-V": 11.33, "PBE0-D3(BJ)": 11.33, "r²SCAN-D4": 11.06, "B2GP-PLYP-D3(BJ)": 11.4, "CCSD(T)": 11.34}, "agreement": "They agree on its sign, and span 0.34 eV (3% of ωB97M-V's).", "of_which_eV": {"zero-point": -0.28, "spin–orbit": 0.0}}]}], "notes": ["In ωB97M-V the lowest dissociative ionisation here is e⁻ + 1,4-C6H4(NH2)2 → C6H7N2⁺ (from the SMILES [NH]c1ccc(N)cc1) + H + 2 e⁻, at 10.27 eV. It's the lowest in the other methods too.", "In ωB97M-V the lowest dissociative attachment here is e⁻ + 1,4-C6H4(NH2)2 → C6H7N2⁻ (from the SMILES [NH]c1ccc(N)cc1) + H, at 2.49 eV. It's the lowest in the other methods too."]}, "structures": [{"species": "1,4-C6H4(NH2)2", "spin": "singlet", "starts_relaxed": {"by the learned potential": 32, "by DFT": 1}, "in_ωB97X-D3(BJ)": {"parts": [{"part": "NH2", "count": 1, "distances_Å": {"N–H": [1.009, 1.009]}, "Hirshfeld_charge_e": 0.02}, {"part": "C", "count": 1, "distances_Å": {"N–C": 1.41}, "Hirshfeld_charge_e": 0.02}, {"part": "CH", "count": 3, "distances_Å": {"C–C": 1.4, "C–H": 1.095}, "Hirshfeld_charge_e": -0.02}, {"part": "C", "count": 1, "distances_Å": {"C–C": 1.4}, "Hirshfeld_charge_e": 0.02}, {"part": "NH2", "count": 1, "distances_Å": {"C–N": 1.41, "N–H": [1.009, 1.009]}, "Hirshfeld_charge_e": 0.02}, {"part": "CH", "count": 1, "distances_Å": {"C–C": [1.394, 1.4], "C–H": 1.095}, "Hirshfeld_charge_e": -0.02}], "zero_point_energy_eV": 3.67, "atoms_Å": "N 0.000 0.000 0.000; C -1.384 -0.052 0.268; C -2.162 -1.133 -0.163; C -3.539 -1.159 0.053; C -4.187 -0.101 0.703; N -5.571 -0.153 0.972; C -3.409 0.981 1.134; C -2.032 1.006 0.919; H 0.430 -0.908 -0.096; H 0.520 0.570 0.651; H -1.682 -1.971 -0.680; H -4.121 -2.020 -0.289; H -6.090 -0.723 0.321; H -6.001 0.755 1.068; H -3.888 1.818 1.651; H -1.449 1.867 1.260"}}, {"species": "1,4-C6H4(NH2)2⁺", "spin": "doublet", "⟨S²⟩_in_ωB97M-V": 0.77, "starts_relaxed": {"by the learned potential": 38, "by DFT": 2}, "in_ωB97X-D3(BJ)": {"parts": [{"part": "NH2", "count": 1, "distances_Å": {"N–H": [1.009, 1.009]}, "Hirshfeld_charge_e": 0.27, "Hirshfeld_spin": 0.22}, {"part": "C", "count": 1, "distances_Å": {"N–C": 1.338}, "Hirshfeld_charge_e": 0.1, "Hirshfeld_spin": 0.15}, {"part": "CH", "count": 2, "distances_Å": {"C–C": 1.432, "C–H": 1.093}, "Hirshfeld_charge_e": 0.07, "Hirshfeld_spin": 0.06}, {"part": "CH", "count": 1, "distances_Å": {"C–C": 1.366, "C–H": 1.093}, "Hirshfeld_charge_e": 0.07, "Hirshfeld_spin": 0.06}, {"part": "C", "count": 1, "distances_Å": {"C–C": 1.432}, "Hirshfeld_charge_e": 0.1, "Hirshfeld_spin": 0.15}, {"part": "NH2", "count": 1, "distances_Å": {"C–N": 1.338, "N–H": [1.009, 1.009]}, "Hirshfeld_charge_e": 0.27, "Hirshfeld_spin": 0.22}, {"part": "CH", "count": 1, "distances_Å": {"C–C": [1.366, 1.432], "C–H": 1.093}, "Hirshfeld_charge_e": 0.07, "Hirshfeld_spin": 0.06}], "zero_point_energy_eV": 3.715, "atoms_Å": "N 0.000 0.000 0.000; C -1.330 0.013 0.138; C -2.121 -1.080 -0.345; C -3.480 -1.067 -0.205; C -4.135 0.039 0.428; N -5.465 0.051 0.566; C -3.344 1.131 0.910; C -1.985 1.118 0.770; H 0.475 -0.772 -0.444; H 0.570 0.762 0.335; H -1.627 -1.926 -0.829; H -4.078 -1.903 -0.575; H -6.035 -0.711 0.230; H -5.940 0.823 1.009; H -3.838 1.978 1.394; H -1.387 1.954 1.141"}}], "notes_on_the_results": {"doubts": ["In the reference determinant of B2GP-PLYP-D3(BJ), C6H7N2 (SMILES [NH]c1ccc(N)cc1) is a mixture of spins (⟨S²⟩ is 0.94, against 0.75 for a pure doublet), which makes B2GP-PLYP-D3(BJ) less sure."]}, "run_times": ["search over shapes, conformers and spins, with the learned potential OrbMol-v2, 3 runs (13 to 16 atoms): 32 to 46 s each on 4 vCPUs (AMD EPYC).", "ωB97X-D3(BJ) relaxations of a neutral species, with its vibrations, and its single points in four functionals and with spin–orbit coupling, and its ions at that structure, its Hartree–Fock orbitals and its dipole in small fields, in PySCF, 3 runs (13 to 16 atoms): 351 to 493 s each on 8 vCPUs (AMD EPYC).", "CCSD(T) in a quadruple-zeta basis, in PySCF, 15 runs (13 to 16 atoms): 245 to 5,066 s each on 16 vCPUs (AMD EPYC, Intel Xeon).", "search over the ions' shapes, conformers and spins, with the learned potential OrbMol-v2, 4 runs (3 to 16 atoms): 16 to 121 s each on 4 vCPUs (AMD EPYC).", "ωB97X-D3(BJ) relaxations of a cation, with its vibrations, and its single points in four functionals and with spin–orbit coupling, in PySCF, 3 runs (13 to 16 atoms): 309 to 785 s each on 8 vCPUs (AMD EPYC).", "ωB97X-D3(BJ) relaxations of an anion, in PySCF (16 atoms): 89 s on 8 vCPUs (AMD EPYC).", "ωB97X-D3(BJ) relaxations of an anion, with its vibrations, and its single points in four functionals and with spin–orbit coupling, in PySCF, 2 runs (13 to 15 atoms): 465 to 498 s each on 8 vCPUs (AMD EPYC, Intel Xeon).", "ωB97X-D3(BJ) relaxations of a neutral species, with its vibrations, and its single points in four functionals and with spin–orbit coupling, and its ions at that structure, its Hartree–Fock orbitals and its dipole in small fields, in PySCF, 2 runs (1 to 3 atoms): 6 to 36 s each on 4 vCPUs (AMD EPYC).", "CCSD(T) in a quadruple-zeta basis, in PySCF, 6 runs (1 to 3 atoms): 4 to 10 s each on 4 vCPUs (AMD EPYC).", "ωB97X-D3(BJ) relaxations of a cation, with its vibrations, and its single points in four functionals and with spin–orbit coupling, in PySCF, 2 runs (1 to 3 atoms): 4 to 22 s each on 4 vCPUs (AMD EPYC).", "ωB97X-D3(BJ) relaxations of an anion, with its vibrations, and its single points in four functionals and with spin–orbit coupling, in PySCF, 2 runs (1 to 3 atoms): 4 to 26 s each on 4 vCPUs (AMD EPYC)."]}